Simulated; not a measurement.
{"formula": "LiBa3Tc2O9", "space_group": "P-3m1", "property": "orbital make-up of the electronic states", "method": {"name": "r²SCAN, with Löwdin's projections of the states", "program": "our DFT code", "known_error": "In our tests on 61 crystals, our DFT code and VASP agreed within 0.05 eV on a centre and 1 point on a share nine times in ten, but another choice of orbitals often changes a share by 10 to 60% of itself, and typically moves a centre by 0.1 eV, or by 0.3 for an early metal's d and 0.7 for a metal's p."}, "notes": ["Our DFT code projects the states on free atoms' orbitals, made orthogonal by Löwdin's method, and our own script averages over energy, so counts and shares are approximate.", "A shell's centre is the mean energy of the middle 80% of its filled states, over all its element's atoms, and its marks are the means around their 10% and 90% points. Its count includes its share of the bonds, so a formally empty shell has one too.", "What a shell has below the lowest energy that is counted, as in the 2s bands of N, O and F, is left out, so its count can be short.", "Energies are from the Fermi level, and states are counted down to −12 eV, or −17 for Ba 5p. A shell may have gaps between its marks, so its centre is a mean and needn't be a level. Weight in a distant band can pull a mark far out, and the centre too.", "Densities of states are of both spins, and are converged to about 5%, except beside narrow peaks and in dips. Those at the Fermi level are averaged over about 0.1 eV, so beside a steep edge they take in its tail.", "The rest of the states lies in shells that aren't named, such as most elements' outer s, or in no orbital, as between the atoms. Most metals' empty p shells aren't projected on, so their neighbours' counts and shares take in part of that weight.", "The empty d shell of Ba is projected on for the shares, and not for the counts.", "The d shell of Ba is wide enough to take in part of the neighbours' states, so its weight at the Fermi level can be too high.", "These states are calculated without spin–orbit coupling, which would split Ba 5p.", "The remaining notes are on the crystal's structure and ground state.", "Without a U, r²SCAN can turn an insulating oxide or halide with moments into a metal.", "r²SCAN can give a metal moments that are too large, or that the real one lacks, and can choose the wrong order."], "caution": "The crystal's structure or ground state is in some doubt; see the notes after the results.", "values": {"filled_shells": {"Ba 5p": {"electrons_per_atom": 5.9, "centre_eV": -11.99, "lower_mark_eV": -12.4, "upper_mark_eV": -10.5}, "Tc 4d": {"electrons_per_atom": 4.5, "centre_eV": -5.14, "lower_mark_eV": -7.0, "upper_mark_eV": -0.5}, "O 2p": {"electrons_per_atom": 5.0, "centre_eV": -3.8, "lower_mark_eV": -6.3, "upper_mark_eV": -2.2}}, "states_at_the_fermi_level_per_eV_per_atom": 0.22, "mean_states_per_eV_per_atom_in_ranges_from_the_fermi_level": {"−1.5 to 0 eV": 0.13, "−0.3 to 0 eV": 0.16, "0 to 0.3 eV": 0.61, "0 to 1.5 eV": 0.4}, "shares_at_the_fermi_level_percent": {"Tc 4d": 54, "O 2p": 39, "Ba 5d": 4, "the rest": 2}, "states_at_the_fermi_level_per_eV_per_atom_of_its_element": {"Ba 5d": 0.049, "Tc 4d": 0.9, "O 2p": 0.14}}, "structure": {"cell": {"a": 5.704, "c": 7.028}, "sites": [["Li", "1a", 0, 0, 0], ["Ba", "1b", 0, 0, 0.5], ["Ba", "2d", "1/3", "2/3", 0.159], ["Tc", "2d", "1/3", "2/3", 0.6702], ["O", "3f", 0.5, 0, 0.5], ["O", "6i", 0.1764, 0.8236, 0.8171]], "relaxed_in": "r²SCAN", "starting_structure": "a calculated one from the Alexandria database"}, "ground_state": {"method": "r²SCAN", "program": "our DFT code", "energy_above_hull_meV_per_atom": 0, "magnetic_order": "antiferromagnetic", "kind_of_order_is_decided_in_this_method": false}, "notes_on_the_results": {"notes": ["Within 1.5 eV of the Fermi level the density of states, per eV and atom and averaged over about 0.1 eV, is highest (0.74) at +1.35 eV. It stays above half of that from +1.23 to +1.48 eV. Unaveraged, it is under 0.002, as in a gap or a very light band, from about −1.88 to −0.83 eV.", "The remaining notes are on the crystal's structure and ground state.", "The magnetic order is undecided, since the states that were compared may fill their orbitals differently.", "In its magnetic order, a distortion strains the crystal by up to 0.6% and shifts atoms by up to 0.01 Å, which is averaged out in the structure that is given."]}, "run_times": {"this_property": ["Our DFT code, r²SCAN single point with density of states, 2 runs (30 atoms, 120 k-points, 840-point k-mesh for the density of states, spin-polarised): 3.0 to 7.0 min each on 16 vCPUs.", "Of these, the runs added for the analysis of the shells (methods run: r²SCAN) used 49 vCPU-minutes.", "Of these, the runs added for the analysis of the Fermi level (methods run: r²SCAN) used 1.9 vCPU-hours.", "A calculation may also rest on runs that weren't added for it."]}}